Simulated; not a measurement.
{"formula": "Mn2CuSnGe", "space_group": "Pmma", "property": "altermagnetism and spin splitting", "method": {"name": "r²SCAN", "program": "dft", "known_error": "Its classing of a given order agreed with a second analysis for all 137 antiferromagnets in our tests, so it is as sure as the calculated order and structure."}, "notes": ["The values leave out spin–orbit coupling.", "The remaining notes are on the crystal's structure and ground state.", "r²SCAN puts grey tin, the reference for Sn, about 0.1 eV per atom too far below white tin, the metal (against the real difference in Mehl et al., arXiv:2010.07168). So a metal's formation energy can be about 0.1 eV too high for each Sn atom, as our fit to measured intermetallics also finds, with a wide scatter. That changes its energy above the hull only where elemental Sn is a competing phase.", "r²SCAN can give a metal moments that are too large, or that the real one lacks, and can choose the wrong order.", "r²SCAN's large moments on Mn made several metals' volumes over 5% too large in our tests."], "values": {"is_altermagnet": false, "largest_spin_moment_within_a_sphere_μB": 3.27, "best_other_order_less_best_altermagnet_meV_per_magnetic_atom": -88}, "structure": {"cell": {"a": 5.159, "b": 4.367, "c": 7.129}, "sites": [["Mn", "2a", 0, 0, 0], ["Mn", "2e", 0.25, 0, 0.3662], ["Cu", "2d", 0, 0.5, 0.5], ["Sn", "2f", 0.25, 0.5, 0.1374], ["Ge", "2e", 0.25, 0, 0.7013]], "relaxed_in": "r²SCAN", "starting_structure": "a calculated one, made by putting other elements into a structure from the Materials Project or the Crystallography Open Database and relaxing it with the learned potential PET-OMat"}, "ground_state": {"method": "r²SCAN", "program": "dft", "energy_above_hull_meV_per_atom": 75, "magnetic_order": "antiferromagnetic"}, "notes_on_the_results": {"notes": ["In the calculated order, spins are parallel out to 2.91 Å, and opposed in all of the Mn2–Mn2 pairs at 3.21 Å and in none of the Mn1–Mn1 pairs at 4.37 Å. An element's sites are numbered as they come in the structure. The real crystal's pattern can be another.", "It isn't an altermagnet, since a translation takes one spin's atoms to the other's, which makes the two spins' bands the same at every k-point. Of the orders that were searched, the best altermagnet lies 88 meV per Mn higher. That compares the best order of each sort on the structure and k-points of the search's rougher runs, and so leaves out what each gains by relaxing."]}}